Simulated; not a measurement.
{"title": "A matched pair for the selective deposition of Mo: MoOF₄, with no inhibitor, on TiN(100) and on Al₂O₃", "precursor": "MoOF₄ [tetrafluorooxomolybdenum]", "co-reactant": "H₂ [hydrogen]", "series": ["Selective deposition: each precursor, with no inhibitor, on two surfaces. The first is bare TiN(100), and the second is amorphous Al₂O₃ with 7.2 OH per nm²"], "method": "Plane-wave PAW DFT, on periodic slabs. Learned potentials quenched any glass and proposed the poses and paths, and r²SCAN+rVV10 refined the lowest, so it gives the structures, bond lengths and charges. The other functionals' energies are single points on those structures, with hybrids only where the slab has a gap. A lower pose or path may exist, and only a few sorts of first reaction were searched.", "known_errors": "Such calculations failed our test of whether they predict a measured selectivity. A kinetic rule, which we fixed beforehand, turned their energies into a call of growth on one surface, on the other, or with no selectivity. It was right for 22 of 50 published cases (44%), where always saying “no selectivity” is right for 25. Of the 25 selective cases it got 6 and had 3 backwards, and it called 9 of the other 25 selective. Where all the functionals agreed it was right for 19 of 38. On 24 further cases it got 11, as does that same guess. This tests the slabs, the energies and that rule together, and says nothing of any one energy's accuracy. The simpler comparisons of rates that are given here weren't tested themselves, and neither they nor the methods' agreement should be read as a forecast of whether or where a film grows. Each surface is one small, ideal patch, which is taken to stay as it is. A rate is that of the most reactive site that was found, however scarce, so a face with few such sites can seem as reactive as one with many. Steps, grain boundaries, dirt, later reactions, the precursor's decomposition in the gas and the growth of nuclei are left out, so a ratio of first steps' rates isn't a film's selectivity. This method's transition states missed our check against measurements: r²SCAN+rVV10 put 18 of 19, mostly of small molecules on silicon and metals, lower against the gas than experiments do, and was off by 0.38 eV on average (76% of their mean size, or 3.7 decades in a rate at 250 °C), and rev-vdW-DF2 by 0.30 eV (59%). A second check judged r²SCAN+rVV10's mean errors by pass marks that we fixed beforehand. Its measurements are mostly of small molecules, and its desorptions mostly of weakly bound ones, near 200 K. The 55 free-energy barriers to desorption from metals were 22% off, mostly too high, which passes, but is no better than guessing one value for all (rev-vdW-DF2 was 30% off, mostly too low, and misses). Without Au and Ag r²SCAN+rVV10's error is 32%, which would miss. The 31 on bare oxides and graphite were 18% off, which passes (rev-vdW-DF2 was 29% off, and misses). The 20 prefactors of desorption were 1.5 decades off, mostly too high, which only just passes, but is no better than guessing one value for all. The 16 free-energy barriers to a first reaction on metals were 26% off, mostly too low, which misses (rev-vdW-DF2 was 26% off, mostly too low, and misses). The 14 free-energy barriers to a layer's decomposition on metals were 51% off, mostly too high, which misses, and is no better than guessing one value for all (rev-vdW-DF2 was 50% off, and misses). The worst was four times too high, in a perfect layer that left its fragments no free site, and 3 more layers gave no value. The 10 chances that a precursor reacts at a collision were 4.2 decades off, too high in 8, which misses, and is no better than guessing one value for all (rev-vdW-DF2 was 4.0 decades off, too high in 8, and misses). About half of those references are our estimates from the dose that saturates a face, whereas the calculation is for its best site. The 12 chances that H₂ or CH₄ reacts at a collision with a metal were 1.6 decades off, too high in 12, which passes (rev-vdW-DF2 was 1.0 decades off, too high in 10, and passes). The 43 full layers' densities were 27% off, which misses. On metals the outcome was right for 42 of 43 molecules that react on heating, and 18 of 27 that leave whole, which misses. Another 5 of its slowest cases hadn't ended. No rate was checked for a precursor of Mo, Ru or Hf, on a native oxide, or for any precursor on a layer. The Al₂O₃ slab isn't in its lowest form. The values here count from the slab as it was prepared, unless they say otherwise.", "definitions": "Energies are electronic ones, in eV, with no zero-point term. A binding energy, a top and a reaction energy count from the surface and the molecule apart, and are negative where they lie lower. A reaction's top is its highest saddle, or what stands in for one, and its products may lie higher still. Its barrier is that top above the whole molecule's bound state, as it's given. No barrier was searched between that state and the gas or a path's start, so the desorption barrier is taken as the binding's size. A reaction's values are those of the site where its path was followed, and its product may lie lower at another. A table of the fastest reaction's rates takes each method's own fastest at each temperature. A star marks what is bound to the surface, and ·H a molecule or ligand that has taken up a hydrogen.", "rates": {"about": "Rates are by transition-state theory, from each named method's energies on r²SCAN+rVV10's structures, with a value for each temperature. The spread is the range of the methods' logarithms. rev-vdW-DF2 and optB88-vdW are close kin, so their agreement shows little. Gases are ideal, with their translation, rigid rotation, symmetry number and spin. Calculated vibrations are r²SCAN+rVV10's harmonic ones, of the whole molecule and of the surface's light atoms that it engages. A small imaginary one counts as real, and any under 50 cm⁻¹ is raised to that. Estimated vibrations come from a rule of ours, which turns a gas's rigid motions into soft vibrations and is fitted to calculated ones, so their prefactors are only typical ones. On 919 calculated states, most of them outside that fit, it misses the free energy's thermal part by 12% on average (about 13-fold in a rate at 280 °C), and by far more with bulky ligands, so it's shifted to match a like calculated state where there is one. Where H₂ meets a precursor's fragment, the estimate for a top or an added product is instead the median of the like calculated ones, which misses those by 7% on average. Every site is taken to cover 0.2 nm², to match the calculated one, to ignore its neighbours and to trap each molecule that strikes it while it's empty. Desorption follows from that by detailed balance. “At once” marks a constant over kT/h, about 10¹³ s⁻¹, where this theory fails and no spread is given. A reaction's rate is how fast an unreacted site is converted for good, if that were its only reaction. A product can fall back until its by-product leaves, or until a further step uses it up, which is assumed to take a second. Only the time that a site spends unreacted is counted, so a rate can exceed that step's. An H atom that splits off an arriving molecule on a metal is assumed not to return. The rate includes the wait for a molecule, so it can't exceed the collisions, and methods that all reach that limit may still differ on the barrier. Tunnelling, other conformers and a weakly bound molecule's free gliding are left out, so the spread isn't the whole error. These are single steps on an ideal face, and not rates of growth.", "celsius": [250, 400, 550], "pressures_Pa": {"precursor": 10, "co-reactant": 100}}, "surfaces": {"TiN(100)": {"is": "bare TiN(100)", "work_function_eV": {"r²SCAN+rVV10": 2.79}}, "Al₂O₃": {"is": "amorphous Al₂O₃ with 7.2 OH per nm²", "note": "This is one patch of 1.1 nm² of one glass, whose sites differ from each other and from other patches'.", "its_form_here": "These are the values of another form of the surface, 0.12 eV below the prepared one in r²SCAN+rVV10, to which it relaxed once a molecule was taken off.", "slab's_band_edges_from_the_vacuum_eV": {"r²SCAN+rVV10": {"highest_filled": -6.14, "lowest_empty": -1.77}, "HSE06-D3(BJ)": {"highest_filled": -6.93, "lowest_empty": -1.56}}}}, "precursor_on_the_clean_surfaces": {"TiN(100)": {"cell": "1.16 nm², 104 atoms before the gas, 3×3 k-points and 570 eV", "whole_molecule": {"held_by": "1 bond between its O and the face's Ti, 3 bonds between its F and the face's Ti and 1 bond between its Mo and the face's N", "shortest_distances_Å": {"its O to the face's Ti": 1.79, "its F to the face's Ti": 1.99, "its Mo to the face's N": 2.11}, "its_most_stretched_bond": "Mo–O, by 18%", "bader_charge_of_the_bound_molecule_e": -1.66, "binding_energy_eV": {"r²SCAN+rVV10": -5.26, "rev-vdW-DF2": -4.16, "optB88-vdW": -4.47, "spread": "1.10 eV (21%)"}, "vibrations": "calculated", "desorption": {"log10_prefactor_per_second_at_400_C": 17.7, "log10_rate_constant_per_second": {"r²SCAN+rVV10": [-31.9, -20.8, -13.8], "rev-vdW-DF2": [-21.3, -12.6, -7.1], "optB88-vdW": [-24.3, -14.9, -9.0], "spread": [10.6, 8.2, 6.7]}}}, "fastest_reaction_by_r²SCAN+rVV10_at_400_C": {"equation": "MoOF₄ → MoOF₃* + F*", "doubts": ["Some of these results are doubtful; see the notes after them."], "sort": "scission of its Mo–F bond", "lengths_at_its_top_Å": {"Mo–F, parting": 2.92}, "bader_charge_of_the_gas's_atoms_at_its_end_e": -2.04, "barrier_eV": {"r²SCAN+rVV10": 1.21, "rev-vdW-DF2": 0.91, "optB88-vdW": 0.93, "spread": "0.30 eV (25%)"}, "top_eV": {"r²SCAN+rVV10": -4.05, "rev-vdW-DF2": -3.25, "optB88-vdW": -3.55, "spread": "0.80 eV (20%)"}, "reaction_energy_eV": {"r²SCAN+rVV10": -5.47, "rev-vdW-DF2": -4.56, "optB88-vdW": -4.87, "spread": "0.91 eV (17%)"}, "vibrations": "calculated", "log10_prefactor_per_second_at_400_C": 12.5, "notes_on_the_results": {"doubts": ["By r²SCAN+rVV10 at 400 °C its product mostly falls back, so its rate rests on the assumed further step, and would be higher if that is quicker."]}}, "log10_rate_of_the_fastest_reaction_per_site_per_second": {"r²SCAN+rVV10": [0.8, 1.2, 0.9], "rev-vdW-DF2": [3.2, 2.6, 2.0], "optB88-vdW": [3.1, 2.5, 2.0], "spread": [2.4, 1.4, 1.1]}, "other_reactions": [{"equation": "MoOF₄ → MoF₄* + O*", "r²SCAN+rVV10": {"top_eV": -3.12, "reaction_energy_eV": -4.52}, "notes_on_the_results": {"doubts": ["At 400 °C its product mostly falls back."]}}]}, "Al₂O₃": {"cell": "1.11 nm², 111 atoms before the gas, 1×1 k-points and 570 eV", "whole_molecule": {"held_by": "1 bond between its F and the face's Al, 1 bond between its Mo and the face's O, 1 hydrogen bond between its O and the face's H and 1 hydrogen bond between its F and the face's H", "shortest_distances_Å": {"its F to the face's Al": 1.79, "its Mo to the face's O": 1.92, "its O to the face's H": 2.12}, "its_most_stretched_bond": "Mo–F, by 18%", "bader_charge_of_the_bound_molecule_e": -0.47, "binding_energy_eV": {"r²SCAN+rVV10": -2.09, "rev-vdW-DF2": -1.74, "optB88-vdW": -1.94, "HSE06-D3(BJ)": -2.1, "ωB97M-V": -2.03, "spread": "0.36 eV (17%)"}, "vibrations": "calculated", "desorption": {"log10_prefactor_per_second_at_400_C": 17.3, "log10_rate_constant_per_second": {"r²SCAN+rVV10": [-1.6, 2.6, 5.3], "rev-vdW-DF2": [1.8, 5.3, 7.5], "optB88-vdW": [-0.1, 3.8, 6.2], "HSE06-D3(BJ)": [-1.7, 2.6, 5.2], "ωB97M-V": [-1.0, 3.1, 5.6], "spread": [3.5, 2.7, 2.3]}}}, "fastest_reaction_by_r²SCAN+rVV10_at_400_C": {"equation": "O–H* + MoOF₄ → O–MoOF₃* + HF", "sort": "exchange of its F with the face's O–H", "lengths_at_its_top_Å": {"O–H, parting": 1.19, "H–F, forming": 1.18, "Mo–O, forming": 1.89}, "barrier_eV": {"r²SCAN+rVV10": 0.77, "rev-vdW-DF2": 0.71, "optB88-vdW": 0.73, "HSE06-D3(BJ)": 0.78, "ωB97M-V": 0.81, "spread": "0.10 eV (13%)"}, "top_eV": {"r²SCAN+rVV10": -1.33, "rev-vdW-DF2": -1.03, "optB88-vdW": -1.21, "HSE06-D3(BJ)": -1.32, "ωB97M-V": -1.22, "spread": "0.30 eV (23%)"}, "reaction_energy_with_the_by_product_in_the_gas_eV": {"r²SCAN+rVV10": -1.12, "rev-vdW-DF2": -0.92, "optB88-vdW": -1.07, "HSE06-D3(BJ)": -1.29, "ωB97M-V": -1.19, "spread": "0.37 eV (33%)"}, "desorption_barrier_of_the_by_product_eV": {"r²SCAN+rVV10": 0.48, "rev-vdW-DF2": 0.37, "optB88-vdW": 0.43, "HSE06-D3(BJ)": 0.4, "ωB97M-V": 0.46, "spread": "0.11 eV (23%)"}, "vibrations": "calculated", "log10_prefactor_per_second_at_400_C": 12.5}, "log10_rate_of_the_fastest_reaction_per_site_per_second": {"r²SCAN+rVV10": [4.2, 4.2, 4.1], "rev-vdW-DF2": [4.2, 4.2, 4.1], "optB88-vdW": [4.2, 4.2, 4.1], "HSE06-D3(BJ)": [4.2, 4.2, 4.1], "ωB97M-V": [4.2, 4.2, 4.1], "spread": [0.0, 0.0, 0.0]}, "other_reactions": [{"equation": "MoOF₄ → MoOF₃* + F*, with one of the face's OH pulled off it and onto the Mo", "r²SCAN+rVV10": {"top_eV": -0.69, "reaction_energy_eV": -2.14}, "notes_on_the_results": {"doubts": ["At 400 °C its product mostly falls back."]}}]}}, "co_reactant_on_the_clean_surface": {"TiN(100)": {"cell": "1.16 nm², 104 atoms before the gas, 3×3 k-points and 510 eV", "whole_molecule": {"held_by": "no bond or hydrogen bond, going by distances", "shortest_distances_Å": {"its H to the face's Ti": 2.24}, "bader_charge_of_the_bound_molecule_e": -0.02, "binding_energy_eV": {"r²SCAN+rVV10": -0.18, "rev-vdW-DF2": -0.12, "optB88-vdW": -0.13, "spread": "0.06 eV (33%)"}, "vibrations": "calculated", "desorption": {"log10_rate_constant_per_second": {"r²SCAN+rVV10": ["at once", "at once", "at once"], "rev-vdW-DF2": ["at once", "at once", "at once"], "optB88-vdW": ["at once", "at once", "at once"]}}}, "fastest_reaction_by_r²SCAN+rVV10_at_400_C": {"equation": "H₂ → H* + H*, on the face's metal atoms", "doubts": ["Some of these results are doubtful; see the notes after them."], "sort": "scission of its H–H bond on the face's metal atoms", "lengths_at_its_top_Å": {"H–H, parting": 1.4}, "bader_charge_of_the_gas's_atoms_at_its_end_e": -1.01, "barrier_eV": {"r²SCAN+rVV10": 1.18, "rev-vdW-DF2": 1.27, "optB88-vdW": 1.26, "spread": "0.09 eV (8%)"}, "top_eV": {"r²SCAN+rVV10": 1.01, "rev-vdW-DF2": 1.16, "optB88-vdW": 1.13, "spread": "0.15 eV (15%)"}, "reaction_energy_eV": {"r²SCAN+rVV10": 0.34, "rev-vdW-DF2": 0.64, "optB88-vdW": 0.52, "spread": "0.30 eV (88%)"}, "vibrations": "calculated", "log10_prefactor_per_second_at_400_C": 12.2, "notes_on_the_results": {"doubts": ["By r²SCAN+rVV10 at 400 °C its H could return within a second, so its rate holds only if that H is carried off."]}}, "log10_rate_of_the_fastest_reaction_per_site_per_second": {"r²SCAN+rVV10": [-5.1, -3.0, -1.7], "rev-vdW-DF2": [-6.6, -4.2, -2.6], "optB88-vdW": [-6.3, -4.0, -2.5], "spread": [1.5, 1.2, 0.9]}, "other_reactions": [{"equation": "H₂ → H* + H*, with one H going to the face's N", "r²SCAN+rVV10": {"top_eV": 0.68, "reaction_energy_eV": 0.59}, "notes_on_the_results": {"doubts": ["At 400 °C its product mostly falls back."]}}]}}, "co_reactant_on_what_the_precursor_leaves_at_250_C": {"Al₂O₃": {"the_fragment": "It's the product of O–H* + MoOF₄ → O–MoOF₃* + HF. The fragment is taken as given. By r²SCAN+rVV10 at 250 °C and 10 Pa it forms at 10^4.2 s⁻¹ for each site. An atom that is called the face's may be the fragment's.", "cell": "1.11 nm², 115 atoms before the gas, 1×1 k-points and 570 eV", "doubts": ["Some of these results are doubtful; see the notes after them."], "whole_molecule": {"held_by": "no bond or hydrogen bond, going by distances", "shortest_distances_Å": {"its H to the face's Al": 2.57}, "bader_charge_of_the_bound_molecule_e": 0.0, "binding_energy_eV": {"r²SCAN+rVV10": -0.1, "rev-vdW-DF2": -0.08, "optB88-vdW": -0.1, "HSE06-D3(BJ)": -0.11, "ωB97M-V": -0.12, "spread": "0.04 eV (40%)"}, "vibrations": "calculated", "desorption": {"log10_prefactor_per_second_at_400_C": 13.0, "log10_rate_constant_per_second": {"r²SCAN+rVV10": ["at once", 13.1, 13.1], "rev-vdW-DF2": ["at once", "at once", 13.2], "optB88-vdW": ["at once", 13.1, 13.1], "HSE06-D3(BJ)": [13.0, 13.0, 13.0], "ωB97M-V": [13.0, 13.0, 13.0], "spread": [null, null, 0.2]}}}, "fastest_reaction_by_r²SCAN+rVV10_at_400_C": {"equation": "MoOF₃* + H₂ → MoHOF₂* + HF", "doubts": ["Some of these results are doubtful; see the notes after them."], "sort": "transfer of its hydrogen to the fragment's F", "lengths_at_its_top_Å": {"H–H, parting": 1.01, "H–F, forming": 1.15, "Mo–H, forming": 1.92}, "barrier_eV": {"r²SCAN+rVV10": 1.36, "rev-vdW-DF2": 1.33, "optB88-vdW": 1.38, "HSE06-D3(BJ)": 1.32, "ωB97M-V": 1.46, "spread": "0.14 eV (10%)"}, "top_eV": {"r²SCAN+rVV10": 1.25, "rev-vdW-DF2": 1.25, "optB88-vdW": 1.28, "HSE06-D3(BJ)": 1.2, "ωB97M-V": 1.34, "spread": "0.14 eV (11%)"}, "reaction_energy_with_the_by_product_in_the_gas_eV": {"r²SCAN+rVV10": 1.36, "rev-vdW-DF2": 1.29, "optB88-vdW": 1.36, "HSE06-D3(BJ)": 1.08, "ωB97M-V": 1.13, "spread": "0.28 eV (21%)"}, "desorption_barrier_of_the_by_product_eV": {"r²SCAN+rVV10": 0.25, "rev-vdW-DF2": 0.23, "optB88-vdW": 0.27, "HSE06-D3(BJ)": 0.19, "ωB97M-V": 0.11, "spread": "0.16 eV (64%)"}, "vibrations": "calculated", "log10_prefactor_per_second_at_400_C": 10.5, "notes_on_the_results": {"doubts": ["Another proposed path, which might be lower, came to nothing in DFT."]}}, "log10_rate_of_the_fastest_reaction_per_site_per_second": {"r²SCAN+rVV10": [-9.2, -6.4, -4.6], "rev-vdW-DF2": [-9.2, -6.4, -4.6], "optB88-vdW": [-9.4, -6.6, -4.7], "HSE06-D3(BJ)": [-8.7, -6.0, -4.3], "ωB97M-V": [-10.0, -7.0, -5.1], "spread": [1.3, 1.0, 0.8]}, "other_reactions": [{"equation": "MoOF₃* + H₂ → MoHF₃(OH)*", "doubts": ["Some of these results are doubtful; see the notes after them."], "r²SCAN+rVV10": {"top_eV": 1.95, "reaction_energy_eV": 0.9}, "notes_on_the_results": {"doubts": ["At 400 °C its product mostly falls back.", "Another proposed path, which might be lower, came to nothing in DFT."]}}], "notes_on_the_results": {"doubts": ["D3's coefficients for Mo switch near these structures, by a step of about 0.08 eV for each such atom, so HSE06-D3(BJ)'s values are less sure."]}}}, "comparison": {"about": "These are calculated steps on ideal slabs, and no forecast of whether or where a film grows, even where the methods agree. A rule that we built on such steps called 22 of 50 published cases of selective deposition rightly (44%), where always saying “no selectivity” gets 25. What follows comes from the same states as the rates above. The precursor's uptake is how often an empty site gains it for at least a second. Where the bound molecule stays that long, every collision is assumed to count, less any that a calculated saddle before that state turns back. Otherwise it's the collisions times the chance of its likeliest reaction that leaves its central atom there. It has a range where a product can fall back or carry that atom off, or where the whole molecule, if it ignored its neighbours, would fill most sites but leaves within a second, as the further step that uses that state up takes a second or no time. Where r²SCAN+rVV10 has a by-product leave within that second, its calculated exit is the further step, and gives no range.", "log10_of_the_precursor's_uptake_on_TiN(100)_over_that_on_Al₂O₃": {"r²SCAN+rVV10": [0.0, 0.0, 0.0], "rev-vdW-DF2": [0.0, 0.0, 0.0], "optB88-vdW": [0.0, 0.0, 0.0], "spread": [0.0, 0.0, 0.0]}, "at_400_C": "By r²SCAN+rVV10, on TiN(100) the precursor binds by 5.3 eV and stays, and is assumed to be taken up at every collision, which is an upper limit, as any barrier on its way in is left out. On Al₂O₃ the precursor is taken up by reacting (O–H* + MoOF₄ → O–MoOF₃* + HF), at about 10^4 s⁻¹. Its calculated uptake is within tenfold on the two by all 3 methods. It's over 1 s⁻¹ on both by all 3 methods."}, "run_times": {"about": "Measured hours of all the calculations that this pair draws on, most of which other records share. A card is a GPU.", "programs": ["dft", "dft", "PET-MAD-S 1.6.0", "simple-dftd3 1.7"], "r²SCAN+rVV10": {"core_hours": 628.81}, "rev-vdW-DF2": {"core_hours": 36.43}, "optB88-vdW": {"core_hours": 40.46}, "HSE06-D3(BJ)": {"core_hours": 21.92}, "ωB97M-V": {"core_hours": 56.97, "card_hours": 0.01}, "searches, and other runs": {"core_hours": 204.3, "card_hours": 0.16}}}